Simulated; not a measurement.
{"formula": "MgCd3Te4", "space_group": "P-43m", "property": "point defect", "of": {"defect": "Mg vacancy"}, "method": {"name": "r²SCAN+rVV10 supercell at one k-point, searched from several starting structures in PBEsol, corrected for its size, and set against HSE06's band edges", "program": "VASP 6.6.1, with our DFT code for the band edges and the permittivity, and pydefect 0.10.1 for the correction", "known_error": "This sort of defect wasn't checked systematically, but donors' levels deeper than 0.1 eV were 0.4 eV from measured ones on average, and anion vacancies' 0.6 eV, and localised holes were up to 0.8 eV too deep; formation energies were 0.5 eV off for Schottky and Frenkel pairs, nearly all in halides, and a like calculation of neutral oxygen vacancies was 0.8 eV off."}, "notes": ["Charges from +4 to −2 were calculated, in a supercell of 48 atoms whose images lie 11.3 Å apart. There, at one mean-value k-point, away from Γ, VASP relaxed 37 defect structures with PBEsol, and then, with r²SCAN+rVV10, the best at each charge that the defect held. A relaxation stops, often at its first step in the second functional, once it is predicted to gain under 4 meV more in the first or 8 meV in the second, and that gain is counted. One that runs out of steps may have up to 50 meV left. The size correction (after Kumagai and Oba) uses a static permittivity of 9.5.", "At a charge of 0 or above, the vacancy's holes can bond the anions around it in many ways. So further starting structures brought those anions together, or moved one towards the empty site. The most promising new structures, if any, were also relaxed in r²SCAN+rVV10, and count where it finds them clearly lower. A still lower one isn't ruled out.", "The remaining notes are on the crystal's structure and ground state.", "The gap in r²SCAN+rVV10 is typically 20 to 30% too narrow, by our tests.", "With spin–orbit coupling a gap in r²SCAN+rVV10 is usually too narrow, so it needn't be nearer the real one than the gap without."], "caution": "Some of these results are doubtful; see the notes after them.", "structure": {"cell": {"a": 6.496}, "sites": [["Mg", "1a", 0, 0, 0], ["Cd", "3c", 0, 0.5, 0.5], ["Te", "4e", 0.2472, 0.2472, 0.2472]], "relaxed_in": "r²SCAN+rVV10", "starting_structure": "an ordered model of a disordered alloy, made by putting other elements into a structure from the Materials Project or the Crystallography Open Database and relaxing it with the learned potential PET-OMat"}, "values": {"host_band_gap_eV": 2.0, "stable_charges": [2, -1, -2], "further_charges_may_be_stable": true, "transition_levels": [{"charges": "+2/-1", "above_valence_band_eV": null, "below_conduction_band_eV": null}, {"charges": "-1/-2", "above_valence_band_eV": 0.88, "below_conduction_band_eV": 1.12, "kind": "hole localised at the defect"}], "formation_energy_with_fermi_level_at_valence_band_top_eV": {"+4": 2.22, "+3": 1.68, "+2": 1.59, "0": 2.13, "-1": 2.37, "-2": 3.25}, "formation_energy_with_fermi_level_in_mid_gap_eV": 1.25, "growth_for_these_energies": {"favours_the_defect": "most", "chemical_potentials_from_elements_at_0_K_eV": {"Mg": -1.97}, "in_equilibrium_with": ["solid MgTe from the Materials Project", "solid MgTe₂ from the Materials Project"]}, "opposite_growth": {"chemical_potentials_from_elements_at_0_K_eV": {"Mg": -1.02}, "in_equilibrium_with": ["elemental Cd", "solid CdTe from the Materials Project", "solid MgTe from the Materials Project"], "adds_to_formation_energy_eV": 0.94}, "unpaired_electrons": {"+2": 0, "-1": 1, "-2": 0}, "capture_of_a_carrier": {"charge_before": -1, "captures": "electron", "zero_phonon_line_eV": 1.12, "relaxation_energy_eV": 0.4, "mean_phonon_energy_meV": 11, "huang_rhys_factor": 36.0, "classical_barrier_to_nonradiative_capture_eV": 0.32, "emission_peak_if_radiative_eV": 0.72, "emission_width_at_300_K_eV": 0.34}}, "ground_state": {"method": "r²SCAN+rVV10", "program": "our DFT code", "energy_above_hull_meV_per_atom": 2, "magnetic_order": "none"}, "repeats": [{"of": "the study of a defect", "report": ["Where the record gives no value, any figure that this repeat has for it isn't a value either.", "With r²SCAN+rVV10, our DFT code recomputed the charge states that are stable or nearly so, on VASP's structures, with its own PAW files and elemental energies. The conditions of growth, the permittivity and HSE06's shift of the band edges weren't recomputed. Our DFT code's orbitals weren't examined, so VASP's runs decide which states count, and which of them move with a band edge. VASP's values are in brackets. Counting from the valence-band top, it has (+2/−1) at 0.28 eV (unsettled at 0.26 eV); (−1/−2) at 0.88 eV (0.88 eV). The defect's formation energy in mid-gap is 1.29 eV (1.25 eV), and its emission peaks at 0.72 eV (0.72 eV). The band is 0.34 eV wide (0.34 eV) at 300 K, but that keeps the phonons' energy from VASP's forces. The light is that of the transition that was picked from VASP's levels, and its relaxation is 0.40 eV (0.40 eV).", "The repeat doesn't remove any doubt that the notes give."], "run_times": {"this_calculation": ["Our DFT code, r²SCAN+rVV10 single point, 5 runs (1 k-point): from 15 s (48 atoms) to 34 s (47 atoms, charged cell) on 4 vCPUs (AMD EPYC), summing to 2.4 min.", "Our DFT code, r²SCAN+rVV10 single point, 2 runs (47 atoms, 1 k-point, spin-polarised, charged cell): 21 to 22 s each on 16 vCPUs (AMD EPYC).", "pydefect, finite-size charge corrections, 5 runs: 2 to 3 s each on 4 vCPUs (AMD EPYC), summing to 13 s.", "Our DFT code, r²SCAN+rVV10 single point with band energies, 3 runs (8 atoms, 5×5×5 k-mesh): from 7 s (bands at 4 k-points) to 10 s (bands at 26 k-points) on 4 vCPUs (AMD EPYC), summing to 26 s.", "Together these used 24 vCPU-minutes."]}}], "notes_on_the_results": {"notes": ["Aligned by the mean electrostatic potential, HSE06's valence-band top lies 0.23 eV below r²SCAN+rVV10's, and its conduction-band bottom 0.15 eV above r²SCAN+rVV10's, whose gap is 1.61 eV with the supercell's settings. These values leave out spin–orbit coupling, which narrows the ground state's gap by 0.26 eV. Unless it is said below, a deep level stays put while those edges move, so its depth changes by that edge's shift.", "The level (+2/−1) isn't settled, since if the localised hole comes out too deep, it comes out too near the valence band. The crossing (+2/−2) doesn't depend on that, and lies 0.41 eV above the valence-band top. At the level (−1/−2) the hole is localised on a single Te (one with 3 Cd neighbours). Its energy is taken from the orbital that it empties, in the distorted cell with that orbital filled, since r²SCAN would spread it out, and moves with the valence-band top from r²SCAN to HSE06.", "At a charge of −2, its 4 nearest Te (at first 2.78 Å away) move about 0.3 Å inwards. At a charge of +2, one Te atom nearby moves 3.4 Å, into the empty site, and then has 3 Te at 2.97 Å. At a charge of −1 the defect has the localised hole. 63% of its orbital is on one Te. The Te's 3 bonds to Cd, of 2.79 Å, lengthen by 0.07 Å. The Te moves 0.45 Å relative to those neighbours.", "At a charge of 0 it or the atoms near it can rearrange, but the best such structure that was found misses being stable by 0.02 eV where it comes nearest: its 4 nearest Te (at first 2.78 Å away) move by 0.2 to 0.6 Å inwards, and two Te have formed a bond of 2.84 Å.", "These energies put the crystal 2 meV per atom above its competing phases of other formulas, which is within the functional's error, so it is taken as level with them, which narrows the chemical potentials' range or fixes them.", "At a charge of −1 the defect can capture an electron from the conduction-band bottom, which frees 1.12 eV. The atoms then move, by 7.3 amu^½ Å in mass-weighted distance, and give 0.40 eV to phonons, so the emission peaks at 0.72 eV. Of that relaxation, 0.10 eV is the correction for the cell's size, mostly for the ions' polarisation beyond it. The motion and its forces are only those within the cell. By the forces that set off that motion, the phonons' mean energy is 11 meV, and so the Huang–Rhys factor is 36. That makes the band 0.16 eV wide at half its height in the cold, and 0.34 eV at 300 K. The two states' parabolas cross 0.32 eV up, which is the classical barrier to capture without light. Any error in HSE06's gap passes into these energies. Stiff modes rule the phonons' mean energy, so the Huang–Rhys factor is a lower bound. In our tests in GaN, this method's emission peaks were 0.15 to 0.9 eV too low.", "These numbers aren't settled, and are only for information. Counted from the valence-band top, the runs put the level (+2/−1) at 0.26 eV.", "With the Fermi level less than 0.37 eV below the conduction-band bottom its energy is below zero, so it would form until it had pushed the Fermi level back.", "The size correction reaches 2.0 eV, so the energy at a charge of +4 is less sure. At a charge of +2 it has in effect become Te on Mg's site beside a vacancy of Te. No barrier to that change was calculated, so a plain vacancy may persist, with other levels. Only the nearest neighbours are listed, so longer bonds may be left out."]}, "run_times": {"this_property": ["Our DFT code, r²SCAN single point, 2 runs (8 atoms): 6 s (32 k-points) and 10 s (128 k-points) on 4 vCPUs (AMD EPYC).", "Our DFT code, r²SCAN single point with band energies, 3 runs (8 atoms): from 8 s (32 k-points, bands at 8 k-points) to 9 s (32 k-points, bands at 19 k-points) on 4 vCPUs (AMD EPYC), summing to 25 s.", "Our DFT code, HSE06 single point with band energies (8 atoms, 32 k-points, bands at 1 k-point): 18 s on 16 vCPUs (AMD EPYC).", "Our DFT code, r²SCAN DFPT Γ-point phonons, permittivity and Born charges with their ground state (8 atoms, 54 k-points, further k-points of its own for the field's response): 40 s on 16 vCPUs (AMD EPYC).", "pydefect, finite-size charge corrections, 44 runs: 1 to 3 s each on 4 vCPUs, summing to 87 s.", "Its runs, timed or not, include those on the perfect crystal, and any on an element, but not those behind its hull of competing phases."]}}